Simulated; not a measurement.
{"formula": "Ba3In(BO3)3", "space_group": "R-3", "property": "large polarons", "method": {"name": "r²SCAN, by Fröhlich's model and Feynman's solution of it, from the band masses, the Born charges and the vibrations at Γ", "program": "dft", "known_error": "In our tests on six simple semiconductors and halides, the electrons' coupling lay within 20% of the value that follows from measurements in five (listed by Devreese, arXiv:cond-mat/0004497) and was half of it in CuCl (whose measured phonon we took from memory), and holes, edges of d or f bands and compounds of Pb, Bi or Po weren't tested."}, "notes": ["Spin–orbit coupling is left out. Where an edge is made of the levels of In, other than s levels, it can change that carrier's mass severalfold, and the other values change with the mass.", "Masses are in electron masses, at the polar phonons' energy from each band edge, and α is the Fröhlich coupling. The model leaves out short-range forces, which can trap a carrier whatever its α.", "Here k is in the reciprocal vectors of the cell that is given.", "The remaining notes are on the crystal's structure and ground state.", "The gap in r²SCAN is typically 20 to 30% too narrow, by our tests."], "structure": {"cell": {"a": 12.781, "c": 9.401}, "sites": [["Ba", "18f", 0.0388, 0.4701, 0.3055], ["In", "3a", 0, 0, 0], ["In", "3b", 0, 0, 0.5], ["B", "18f", 0.0553, 0.1864, 0.235], ["O", "18f", 0.0114, 0.2579, 0.1866], ["O", "18f", 0.032, 0.8834, 0.1451], ["O", "18f", 0.0496, 0.1621, 0.3799]], "relaxed_in": "r²SCAN", "starting_structure": "a calculated one from the Materials Project"}, "values": {"electron_frohlich_coupling": 2.97, "electron_polaron_binding_meV": 156, "electron_polaron_mass_m_e": 1.2, "hole_frohlich_coupling": null, "hole_polaron_binding_meV": null, "hole_polaron_mass_m_e": null, "mean_longitudinal_polar_phonon_meV": 50}, "ground_state": {"method": "r²SCAN", "program": "dft", "energy_above_hull_meV_per_atom": 0, "magnetic_order": "none"}, "notes_on_the_results": {"notes": ["ε∞ is 3.24 and ε₀ is 10.5, and 1/ε∞ − 1/ε₀, as a mean over directions, is 0.213. The longitudinal polar modes that screen most lie between 31 and 163 meV. One mean stands for them only roughly.", "Electrons, at Γ: the conductivity mass is 0.66, and α uses ⟨√m⟩² = 0.65. Summed over the polar modes, α is 2.97, and with a mean phonon of 50 meV the length √(ħ/2mω) is 10.8 Å. The polaron is bound by 156 meV, and its mass is 1.2.", "Holes, at a point near k = (0.3, 0.7, 0.2): the conductivity mass is 12, and α uses ⟨√m⟩² = 16. Summed over the polar modes, α is 14.58, and with a mean phonon of 50 meV the length √(ħ/2mω) is 2.2 Å. The polaron is bound by 1280 meV, and its mass is 10000. With the band's anisotropy, the coupling adds to the polaron's mass, to first order, as α = 16.49 would in a round band. By direction and band, the masses run from about 3.9 to 65 or more, so one mass stands for them only roughly. The polaron's binding and mass are unsure, since so strongly coupled a carrier may well trap itself and hop, which a large polaron's model doesn't describe. None of these numbers for the holes counts as a value, since in some directions their band turns back short of the energy at which its mass is fitted, so that the fitted masses jump from one direction to the next.", "Each band within 0.12 eV of an edge is calculated out to 0.4 Å⁻¹ from it, and interpolated smoothly between the calculated directions. The conductivity mass is from the carriers' mean squared speed in those bands, by Boltzmann's weights. Their kT is set to two fifths of the phonons' energy, so that a parabolic band's current would be carried at that energy.", "For the coupling and the range of masses, a band is taken as a parabola in each direction, which understates α and the polaron's mass where it flattens further out. Where it doesn't reach the phonons' energy, the parabola is fitted where it comes nearest to that, and is rough. In the coupling, a split-off band counts by its Boltzmann factor at 300 K, or is left out if it's over 0.04 eV away and flat in some direction. A polaron's mass is the conductivity mass times the factor that Feynman's whole solution gives for the ellipsoid that best fits its band."]}, "run_times": {"this_property": ["r²SCAN DFPT Γ-point phonons, permittivity and Born charges with their ground state (32 atoms, 3×3×3 k-mesh, further k-points of its own for the field's response): 77 s on 16 vCPUs (AMD EPYC).", "r²SCAN single point with band energies, 2 runs (32 atoms, 3×3×3 k-mesh): 16 s (bands at 77 k-points) and 51 s (bands at 392 k-points) on 16 vCPUs (AMD EPYC).", "Together these used 38 vCPU-minutes."]}}